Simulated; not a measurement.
{"formula": "CoNi2IrAl4", "space_group": "R-3m", "property": "orbital make-up of the electronic states", "method": {"name": "r²SCAN, with Löwdin's projections of the states", "program": "our DFT code", "known_error": "In our tests on 61 crystals, our DFT code and VASP agreed within 0.05 eV on a centre and 1 point on a share nine times in ten, but another choice of orbitals often changes a share by 10 to 60% of itself, and typically moves a centre by 0.1 eV, or by 0.3 for an early metal's d and 0.7 for a metal's p."}, "notes": ["Our DFT code projects the states on free atoms' orbitals, made orthogonal by Löwdin's method, and our own script averages over energy, so counts and shares are approximate.", "A shell's centre is the mean energy of the middle 80% of its filled states, over all its element's atoms, and its marks are the means around their 10% and 90% points. Its count includes its share of the bonds, so a formally empty shell has one too.", "Energies are from the Fermi level, and states are counted down to −12 eV, or −17 for Al 3p. A shell may have gaps between its marks, so its centre is a mean and needn't be a level. Weight in a distant band can pull a mark far out, and the centre too.", "Densities of states are of both spins, and are converged to about 5%, except beside narrow peaks and in dips. Those at the Fermi level are averaged over about 0.1 eV, so beside a steep edge they take in its tail.", "The rest of the states lies in shells that aren't named, such as most elements' outer s, or in no orbital, as between the atoms. Most metals' empty p shells aren't projected on, so their neighbours' counts and shares take in part of that weight.", "These states are calculated without spin–orbit coupling, which would split Ir 5d.", "The remaining notes are on the crystal's structure and ground state.", "r²SCAN puts the magnetic metals Cr, Fe and Co too low in energy beside many of their compounds, so one that has been made can seem unstable, most of all where that element is among its competing phases.", "r²SCAN can give a metal moments that are too large, or that the real one lacks, and can choose the wrong order."], "structure": {"cell": {"a": 4.112, "c": 20.135}, "sites": [["Co", "3a", 0, 0, 0], ["Ni", "6c", 0, 0, 0.2497], ["Ir", "3b", 0, 0, 0.5], ["Al", "6c", 0, 0, 0.1223], ["Al", "6c", 0, 0, 0.3725]], "relaxed_in": "r²SCAN", "starting_structure": "a calculated one from the Alexandria database"}, "values": {"filled_shells": {"Co 3d": {"electrons_per_atom": 8.0, "centre_eV": -2.54, "lower_mark_eV": -4.4, "upper_mark_eV": -1.3}, "Ni 3d": {"electrons_per_atom": 8.9, "centre_eV": -2.79, "lower_mark_eV": -4.5, "upper_mark_eV": -1.7}, "Ir 5d": {"electrons_per_atom": 8.3, "centre_eV": -3.97, "lower_mark_eV": -6.4, "upper_mark_eV": -1.8}, "Al 3p": {"electrons_per_atom": 2.3, "centre_eV": -4.89, "lower_mark_eV": -8.8, "upper_mark_eV": -1.5}}, "states_at_the_fermi_level_per_eV_per_atom": 0.36, "mean_states_per_eV_per_atom_in_ranges_from_the_fermi_level": {"−1.5 to 0 eV": 0.32, "−0.3 to 0 eV": 0.22, "0 to 0.3 eV": 0.5, "0 to 1.5 eV": 0.38}, "shares_at_the_fermi_level_percent": {"Ni 3d": 35, "Al 3p": 21, "Ir 5d": 17, "Co 3d": 14, "the rest": 13}, "states_at_the_fermi_level_per_eV_per_atom_of_its_element": {"Co 3d": 0.41, "Ni 3d": 0.5, "Ir 5d": 0.48, "Al 3p": 0.15}}, "ground_state": {"method": "r²SCAN", "program": "our DFT code", "energy_above_hull_meV_per_atom": 32, "magnetic_order": "ferromagnetic"}, "notes_on_the_results": {"notes": ["Within 1.5 eV of the Fermi level the density of states, per eV and atom and averaged over about 0.1 eV, is highest (0.64) at the lower end of that range. Within 1.5 eV of the Fermi level it is lowest (0.18) at −0.25 eV."]}, "run_times": {"this_property": ["Our DFT code, r²SCAN single point with density of states (8 atoms, 10×10×10 k-mesh, 19×19×19 k-mesh for the density of states, spin-polarised): 63 s on 16 vCPUs (AMD EPYC)."]}}